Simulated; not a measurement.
{"formula": "ZrPdSn", "space_group": "Pnma", "property": "Mössbauer parameters", "of": {"nucleus": "119Sn"}, "method": {"name": "r²SCAN", "program": "dft", "known_error": "In our tests its isomer shifts missed 27 measured ones by 0.12 mm/s on average, and its splittings were typically a quarter off, and too large for tin(II)."}, "notes": ["The parameters are for atoms at rest. Velocities are for the γ ray of 23.87 keV. The splitting has the sign of eQVzz, for the excited level's tabulated quadrupole moment Q of −132 mb (Stone, IAEA, INDC(NDS)-0833, 2021).", "The isomer shift is against CaSnO₃ or SnO₂, from the density at the nucleus by a straight line that is fitted to the measured shifts of 27 sites. How well it ranks similar crystals hasn't been tested.", "Spin–orbit coupling is left out, which can move the gradients at and beside Sn. In our tests it moved some heavy elements' by next to nothing, and Bi's in Bi₂Se₃ by over half."], "caution": "The crystal's structure or ground state is in some doubt; see the notes after the results.", "structure": {"cell": {"a": 6.993, "b": 4.255, "c": 7.987}, "sites": [["Zr", "4c", -0.0248, 0.25, 0.1997], ["Pd", "4c", 0.3632, 0.25, 0.9363], ["Sn", "4c", 0.2513, 0.25, 0.6137]], "relaxed_in": "r²SCAN", "starting_structure": "a guess, made by putting other elements into another crystal's structure, and relaxing or resizing it with learned potentials"}, "values": {"sites": {"Sn": {"isomer_shift_mm_per_s": 1.56, "quadrupole_splitting_mm_per_s": -0.66, "Vzz_1e21_V_per_m2": 7.88, "asymmetry": 0.12, "Vzz_axis": "at 54° to its shortest bond (to Pd)"}}}, "ground_state": {"method": "r²SCAN", "program": "dft", "energy_above_hull_meV_per_atom": 139, "magnetic_order": "none"}, "notes_on_the_results": {"notes": ["By Löwdin's projections, Sn's valence shell holds 1.32 s and 3.20 p electrons, of which the p orbital along the axis of Vzz holds 1.02 electrons, and the two across it 1.09 each on average. These counts move charge from anions to cations, so they compare only between sites with like neighbours, and to about 0.03 electron. In our tests an imbalance of under 0.2 electron followed the gradient poorly. In a few test crystals an s electron was worth about +3.6 mm/s of shift, and a p electron −0.4.", "The remaining notes are on the crystal's structure and ground state.", "The crystal's relaxation moved far from the starting structure.", "The crystal lies 139 meV per atom above another structure of this formula, one from the Materials Project in space group F-43m."]}, "run_times": {"this_property": ["r²SCAN single point with electric field gradients, 2 runs (12 atoms): 11 s (400 k-points) and 14 s (792 k-points) on 16 vCPUs (AMD EPYC).", "r²SCAN single point (12 atoms, 400 k-points): 15 s on 16 vCPUs (Intel Xeon).", "Together these used 11 vCPU-minutes."]}}